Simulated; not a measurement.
{"fragment": "CH3CC", "formula": "C3H3", "covered_by": "AlCl*, 5 in the cell, or 4.9 a nm²", "face": "RhAl(110)", "about": "Part of a network of reactions for the thermal atomic layer deposition of RhAl on itself. The slab was cut from the crystal at rev-vdW-DF2's lattice (a = 2.990 Å), and is 6.4 Å thick, with its lowest 50% of atoms held and Al and Rh outermost. In rev-vdW-DF2 it had the lowest surface energy of 8 endings of 5 low-index faces that aren't polar, each in its smallest cell, at chemical potentials midway between those of the film's equilibria with its two neighbouring solids. In rev-vdW-DF2's tests of this slab with Cl, CO and an adatom, a finer k-mesh than the energies' moved an energy of adsorption by up to 0.04 eV (2.3%), a wider cell (where the site was the same) by 0.009 eV (0.5%), and more held layers by 0.06 eV (3.7%), where the percentages are of those energies' mean size.", "method": "Plane-wave PAW DFT in our DFT code. rev-vdW-DF2 made the structures and vibrations, from starts that learned potentials proposed, and r²SCAN+rVV10, optB88-vdW and RPBE are single points on those structures. optB88-vdW is close kin to rev-vdW-DF2, so their agreement shows little. RPBE has no dispersion, so it binds large fragments too weakly, to the slab and to each other. A star marks what is adsorbed. Energies are electronic, with no zero-point energy unless they say so. PET-MAD ran with D3 dispersion. The slab is Al32Rh32, with its lowest 32 atoms held, in a cell of 1.01 nm² by 25 Å, with a dipole correction. Its k-mesh is 2×2 shifted for structures and 3×3 for energies, which are extrapolated from a Gaussian smearing of 0.2 eV. Each energy had a search for lower electronic states. rev-vdW-DF2's also tested for a magnet, and the other methods have spin only where it found one. In a bond or a structure the slab's atoms are marked (s) and the layer's (l), and z is from the slab's highest atom under the layer alone. Atoms count as bonded within 1.22 times the sum of their covalent radii plus 0.1 Å, and hollows of different stacking aren't told apart. Wavenumbers are with the slab held still, so by the reduced mass the stretch of a bond to one of its atoms is too low, by up to about half where that atom is much the lighter. The layer is held still too, so the stretch of a heavy atom's bond to one of its light atoms can be several times too low. The layer's copies are spectators, and whatever the equation names is added to them. Every structure has that same count, which stay whole on the slab but are arranged anew, and its energy is taken against the layer alone, as its own search arranged it, which needn't be the lowest way. What is added can squeeze the spectators into the rest of a small cell, which can cost more than on a wide face at this coverage. Only a metal atom that is added, bare or in a complex, may bond to spectators, and not if one of its ligands is their like. Any other bond to one counts as another species, and so as another step. Whether such a layer would form, or last at a process's temperature, isn't tested here.", "the_layer_alone_in_rev-vdW-DF2": {"copies_by_their_bonds": {"Al to 2 Al and 2 Rh": 5}, "contacts_of_bonding_length_between_copies": {"Al–Cl": 1, "Al–Al": 1}}, "known_errors": ["Against 9 binding energies of H, O and small molecules on Ru, Rh and Ir, derived from measurements, the mean absolute error was 0.33 eV (29% of the mean size) in rev-vdW-DF2, 0.49 (43%) in r²SCAN+rVV10, 0.33 (29%) in optB88-vdW and 0.29 (25%) in RPBE. In rev-vdW-DF2, all of them were too strong. RPBE's error is mostly that of NH₃ and two alkanes, which it binds too weakly or not at all. In rev-vdW-DF2, 7 differences between them of over 0.2 eV (0.61 on average) were 25% off, and 100% had the right sign. So rev-vdW-DF2 missed our pass mark (0.2 eV and 25%, with differences under 50% off and 85% right in sign). Trends between faces are barely tested. No measured case had a halogen, a precursor or a large ligand, or was on Mo or a compound.", "That check is of clean faces. Among spectators only two values were checked, water's binding among O on Ru and CO's barrier to burning among O on Rh (with 0.44 of a layer, against the measured 0.5), and the mean absolute error was 0.18 eV (20% of the mean size) in rev-vdW-DF2, 0.33 (37%) in r²SCAN+rVV10, 0.18 (21%) in optB88-vdW and 0.27 (30%) in RPBE. These are too few for a pass.", "A lower arrangement may exist. A fragment that is no step's reactant has seldom had such a start.", "Of 161 random states and tops on covered faces, a search twice as long from another seed found one lower by over 0.1 eV for 29 (18%), by 1.12 eV at most, and only a higher one for 25. It found one for 1 of the 2 that had none.", "In 14 random cases with no spin in the narrower cells, VASP's r²SCAN+rVV10 gave the saddles' heights over their two ends within 0.008 eV of this program's on average (1.0% of their mean size), and 0.04 eV at worst."], "search": "The learned potential PET-MAD relaxed 72 starts, and then 32 changes to the lowest. Some were set aside, as it bonded to a spectator (32 starts). Another learned potential relaxed the lowest again. DFT relaxed 5 of the proposed structures.", "reaction": "3 CH4(g) → CH3CC* + 4.5 H2(g)", "its_energy_eV": {"covered": {"rev-vdW-DF2": 3.95, "r²SCAN+rVV10": 4.29, "optB88-vdW": 3.94, "RPBE": 5.02, "range": "1.08 eV, 25% of their mean size (0.35 eV without RPBE)", "signs": "agree"}, "clean": {"rev-vdW-DF2": 3.46, "r²SCAN+rVV10": 3.76, "optB88-vdW": 3.47, "RPBE": 4.4}}, "rise_from_the_clean_face_eV": {"rev-vdW-DF2": 0.49, "r²SCAN+rVV10": 0.53, "optB88-vdW": 0.47, "RPBE": 0.62, "range": "0.15 eV, 28% of their mean size (0.06 eV without RPBE)", "signs": "agree"}, "in_rev-vdW-DF2": {"bonded": "C to 1 Al and 2 Rh; C to 1 Rh", "bonded_on_the_clean_face": "C to 1 Al and 2 Rh (×2)", "bonds_to_the_slab_Å": {"C1–Rh(s)": [2.06, 2.31], "C1–Al(s)": [2.14], "C2–Rh(s)": [2.38]}, "own_bonds_Å": {"C1–C2": 1.27, "C2–C3": 1.46, "C3–H4": 1.1, "C3–H5": 1.1, "C3–H6": 1.1}, "bader_charge_e": -0.65, "bader_charges_e": {"C1": -0.6, "C2": -0.29, "C3": 0.07, "H4": 0.03, "H5": 0.06, "H6": 0.07}, "work_function_eV": {"the_layer_alone": 5.34, "with_it": 4.91}, "wavenumbers_cm-1": "73 101 139 198 238 253 309 403 932 985 998 1346 1394 1402 1863 2920 2975 3004", "to_the_nearest_spectators_Å": ["C1–Al(l) 2.95", "H6–Cl(l) 3.03", "C1–Al(l) 3.59"], "structure_Å": "C1 0.00 0.00 1.32; C2 -0.66 -0.81 2.04; C3 -1.11 -1.49 3.25; H4 -1.07 -2.58 3.13; H5 -0.48 -1.20 4.11; H6 -2.16 -1.24 3.46; Al(s) 1.15 -1.00 -0.18; Rh(s) 0.25 1.46 -0.11; Rh(s) -1.49 -0.94 -0.18; Al(l) 1.05 2.70 1.87; Cl(l) -4.89 0.05 3.77; Al(l) 2.80 -2.18 1.84"}, "run_times": ["a search for a fragment's layers with the learned potential PET-MAD (86 atoms): 1,918 s on 16 vCPUs (AMD EPYC).", "anneals by molecular dynamics, and relaxations with a learned potential, and not DFT (74 atoms): 117 s on one shared H100.", "relaxations with a learned potential, and not DFT, 2 runs (74 to 80 atoms): 1 s each on one shared H100.", "rev-vdW-DF2 relaxation of a slab in our DFT code, 9 runs (74 to 80 atoms): 54 to 506 s each on 16 vCPUs (AMD EPYC, Intel Xeon).", "rev-vdW-DF2 single point on a slab in our DFT code, with a search for lower electronic states, 4 runs (74 to 80 atoms): 17 to 530 s each on 16 vCPUs (AMD EPYC, Intel Xeon).", "a search for a fragment's poses with the learned potential PET-MAD (70 atoms): 746 s on 16 vCPUs (Intel Xeon).", "a search for a fragment's poses among spectators with the learned potential PET-MAD (80 atoms): 215 s on 16 vCPUs (AMD EPYC).", "r²SCAN+rVV10 single point on a slab in our DFT code, with a search for lower electronic states, 2 runs (74 to 80 atoms): 121 to 144 s each on 16 vCPUs (AMD EPYC, Intel Xeon).", "optB88-vdW single point on a slab in our DFT code, with a search for lower electronic states, 2 runs (74 to 80 atoms): 35 to 44 s each on 16 vCPUs (AMD EPYC).", "RPBE single point on a slab in our DFT code, with a search for lower electronic states, 2 runs (74 to 80 atoms): 38 to 94 s each on 16 vCPUs (AMD EPYC, Intel Xeon).", "rev-vdW-DF2 force constants of an adsorbate by finite differences in our DFT code (80 atoms): 334 s on 16 vCPUs (AMD EPYC)."]}